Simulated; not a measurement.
{"formula": "Eu2Fe(BO3)2", "space_group": "C2/m", "property": "band gap", "method": {"name": "HSE06, without phonons or spin–orbit coupling", "program": "our DFT code", "known_error": "In our tests on three rock-salt chalcogenides of divalent europium, HSE06's gap was 1 to 1.5 eV narrower than the measured one, and we have no test on its other compounds."}, "notes": ["The least direct gap is taken within one spin.", "With divalent europium this gap depends on the code: VASP's is usually about 0.3 eV narrower than our DFT code's.", "HSE06 can hold up moments and open a false gap in a compound that is really a metal, as many with one d electron or a mixed valence are.", "HSE06 with spin–orbit coupling isn't set up here for magnets.", "Coordinates of k are in the reciprocal axes of the conventional cell.", "The remaining notes are on the crystal's structure and ground state.", "r²SCAN can make the volume of a compound of divalent Eu 5% too small.", "r²SCAN puts europium's filled 4f states too high, so the real gap may be much wider than r²SCAN's.", "r²SCAN+U can choose the wrong magnetic order, or give one to a crystal that really has none."], "caution": "The crystal's structure or ground state is in some doubt; see the notes after the results.", "values": {"band_gap_eV": 1.81, "gap_type": "indirect, but nearly direct", "valence_top_at": "zone-boundary point k = (0, 0, 0.5)", "conduction_bottom_at": "Γ", "least_direct_gap_eV": 1.82, "least_direct_gap_at": "Γ", "band_gap_with_spin_orbit_eV": null, "sizes_of_the_largest_moments_within_atomic_spheres_μB": {"Eu": 6.81, "Fe": 3.49}}, "structure": {"cell": {"a": 9.193, "b": 5.102, "c": 6.172, "beta": 118.97}, "sites": [["Eu", "4i", 0.2081, 0, 0.6897], ["Fe", "2a", 0, 0, 0], ["B", "4i", 0.4465, 0, 0.2408], ["O", "4i", 0.279, 0, 0.1569], ["O", "8j", 0.0346, 0.2674, 0.283]], "relaxed_in": "r²SCAN+U (U = 2.5 eV on Fe)", "starting_structure": "a calculated one from the Alexandria database"}, "ground_state": {"method": "r²SCAN+U", "program": "our DFT code", "energy_above_hull_meV_per_atom": 73, "band_gap_eV": 0.11, "magnetic_order": "ferrimagnetic"}, "notes_on_the_results": {"notes": ["Both edges belong to the majority spin.", "The remaining notes are on the crystal's structure and ground state.", "The lowest calculated mixture of competing phases rests on the fitted energy of Fe, with which that metal's compounds are usually off by 0.1 eV for each of its atoms, and seldom by over 0.3. Alloys and other metal-rich compounds of Fe are left out in r²SCAN+U, and one of them might lower the mixture.", "Going by its formulas, the lowest mixture of competing phases holds more trivalent Eu than the crystal does. r²SCAN binds that ion too weakly, and so puts the crystal too low against that mixture."]}, "run_times": {"this_property": ["Our DFT code, HSE06 single point with band energies, 2 runs (11 atoms, 60 k-points, spin-polarised): 20 s (bands at 5 k-points) and 96 s (bands at 4 k-points) on 16 vCPUs (Intel Xeon)."]}}